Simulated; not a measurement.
{"formula": "Ru2GaAl", "space_group": "P4/mmm", "property": "Mössbauer parameters", "of": {"nucleus": "99Ru"}, "method": {"name": "r²SCAN", "program": "dft", "known_error": "In our tests its isomer shifts missed 11 measured ones by 0.06 mm/s on average, of a range of 1.9."}, "notes": ["The parameters are for atoms at rest. Velocities are for the γ ray of 89.4 keV. The coupling is eQVzz, for the excited level's tabulated quadrupole moment Q of +231 mb (Stone, IAEA, INDC(NDS)-0833, 2021).", "The isomer shift is against Ru metal, from the density at the nucleus by a straight line that is fitted to the measured shifts of 11 sites. Four of those are complex ions, which we calculated in salts of our own choice. We haven't compared this nucleus's calculated couplings with measured ones."], "values": {"sites": {"Ru": {"isomer_shift_mm_per_s": -0.48, "quadrupole_coupling_mm_per_s": -0.13, "Vzz_1e21_V_per_m2": -1.66, "asymmetry": 0.72, "Vzz_axis": "at right angles to c"}}}, "structure": {"cell": {"a": 4.226, "c": 2.992}, "sites": [["Ru", "2e", 0, 0.5, 0.5], ["Ga", "1a", 0, 0, 0], ["Al", "1c", 0.5, 0.5, 0]], "relaxed_in": "r²SCAN", "starting_structure": "a calculated one from the Alexandria database"}, "ground_state": {"method": "r²SCAN", "program": "dft", "energy_above_hull_meV_per_atom": 0, "magnetic_order": "none"}, "notes_on_the_results": {"notes": ["By Löwdin's projections, Ru's d orbitals hold 7.56 electrons, and dxy + dx²−y² − (dxz + dyz)/2 − dz² is −0.07, with z along the axis of Vzz. These counts move charge from anions to cations, so they compare only between sites with like neighbours, and to about 0.03 electron. A positive imbalance makes Vzz more positive, but uneven p orbitals, which aren't counted, often outweigh it."]}, "run_times": {"this_property": ["r²SCAN single point with electric field gradients (4 atoms, 18,772 k-points): 12 s on 16 vCPUs (AMD EPYC).", "r²SCAN single point with electric field gradients (4 atoms, 7,056 k-points): 18 s on 4 vCPUs (AMD EPYC).", "r²SCAN single point (4 atoms, 3,872 k-points): 15 s on 4 vCPUs (AMD EPYC).", "Together these used 5.4 vCPU-minutes."]}}